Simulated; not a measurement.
{"formula": "TlPuSn2Br8", "space_group": "P-1", "property": "electric field gradients and quadrupole couplings", "method": {"name": "r²SCAN+U (U = 1 eV on Pu)", "program": "dft", "known_error": "In our tests on 74 crystals, none a known magnet or with a U, 83 quadrupole couplings lay typically 10% from the measured ones, but small ones can be far off, and in four salts with nearly degenerate d orbitals Fe's Mössbauer splittings were mostly 1.6 to 3 times too large."}, "notes": ["The gradients are for atoms at rest. Vzz is the tensor's principal value of largest size. A coupling is the size of eQVzz/h, for the isotope's tabulated quadrupole moment Q (Stone, IAEA, INDC(NDS)-0833, 2021). A site's number counts its element's sites in the structure's order.", "Spin–orbit coupling is left out, which can move the gradients at and beside Tl, Pu and Sn. In our tests it moved some heavy elements' by next to nothing, and Bi's in Bi₂Se₃ by over half.", "We haven't compared a gradient at Tl with measurement, so the known error doesn't cover it.", "The gradients are those of the magnetic state, whose order, uneven filling of the orbitals or slight distortion can give a site a gradient or an asymmetry that the structure's symmetry forbids. Where it makes a site's atoms differ, the largest is given. An NQR line leaves out the hyperfine field of that order, which would split it.", "The remaining notes are on the crystal's structure and ground state.", "r²SCAN+U can choose the wrong magnetic order, or give one to a crystal that really has none."], "caution": "The crystal's structure or ground state is in some doubt; see the notes after the results.", "structure": {"cell": {"a": 6.672, "b": 7.234, "c": 9.388, "alpha": 86.12, "beta": 88.35, "gamma": 88.91}, "sites": [["Tl", "1a", 0, 0, 0], ["Pu", "1b", 0, 0, 0.5], ["Sn", "2i", 0.4984, 0.5113, 0.7538], ["Br", "2i", 0.2351, 0.8285, 0.2805], ["Br", "2i", 0.2423, 0.3316, 0.4681], ["Br", "2i", 0.2632, 0.3712, 0.0456], ["Br", "2i", 0.2651, 0.8658, 0.7238]], "relaxed_in": "r²SCAN+U (U = 1 eV on Pu)", "starting_structure": "a calculated one from the Alexandria database"}, "values": {"sites": {"Tl": {"Vzz_1e21_V_per_m2": -6.72, "asymmetry": 0.07}, "Pu": {"Vzz_1e21_V_per_m2": null}, "Sn": {"Vzz_1e21_V_per_m2": -11.2, "asymmetry": 0.19}, "Br1": {"Vzz_1e21_V_per_m2": 13.8, "asymmetry": 0.71, "Vzz_axis": "towards a neighbouring Sn", "isotope": "79Br", "quadrupole_coupling_size_MHz": 103, "highest_NQR_line_MHz": 55.6}, "Br2": {"Vzz_1e21_V_per_m2": 20.3, "asymmetry": 0.64, "Vzz_axis": "at 14° to its shortest bond (to Sn)", "isotope": "79Br", "quadrupole_coupling_size_MHz": 152, "highest_NQR_line_MHz": 80.8}, "Br3": {"Vzz_1e21_V_per_m2": 23.7, "asymmetry": 0.43, "Vzz_axis": "towards a neighbouring Sn", "isotope": "79Br", "quadrupole_coupling_size_MHz": 177, "highest_NQR_line_MHz": 91.0}, "Br4": {"Vzz_1e21_V_per_m2": 15.3, "asymmetry": 0.77, "Vzz_axis": "at 34° to its shortest bond (to Pu)", "isotope": "79Br", "quadrupole_coupling_size_MHz": 114, "highest_NQR_line_MHz": 62.4}}}, "ground_state": {"method": "r²SCAN+U", "program": "dft", "energy_above_hull_meV_per_atom": 45, "magnetic_order": "ferromagnetic", "kind_of_order_is_decided_in_this_method": false}, "notes_on_the_results": {"notes": ["In 10²¹ V/m², Vzz comes out as −5.67 (asymmetry 0.61) at Pu. That isn't given as a value, since the f shell may be partly filled, and this calculation can't be relied on for which of its orbitals are filled.", "By Löwdin's projections, Br2's p orbital along the axis of Vzz holds 1.65 electrons, and the two across it 1.85 each on average; Br3's p orbital along the axis of Vzz holds 1.62 electrons, and the two across it 1.87 each on average; Br4's p orbital along the axis of Vzz holds 1.68 electrons, and the two across it 1.83 each on average. These counts move charge from anions to cations, so they compare only between sites with like neighbours, and to about 0.03 electron. In our tests such counts followed large changes of a gradient, but not always those of about 10%.", "The remaining notes are on the crystal's structure and ground state.", "The crystal's relaxation moved far from the starting structure.", "The crystal's relaxation began in space group P2/m with 12 atoms in the primitive cell, and didn't keep that symmetry.", "The ground state's moments on plutonium are the spins alone, without the orbital moments that spin–orbit coupling brings. The real moments on plutonium, and their order, may be quite different, or they may vanish.", "The magnetic order is undecided, since the lowest states are too close to rank with confidence.", "The gap depends on the order: in r²SCAN+U and on the same k-points, another state, with opposed spins and no net moment, has a gap that is 0.11 eV wider.", "The electrons with a U may settle in several states, and this is the lowest that a search found in this cell. An order of f orbitals can distort a crystal far more here than it really does."]}, "run_times": {"this_property": ["r²SCAN+U single point with electric field gradients (12 atoms, 96 k-points, spin-polarised): 69 s on 16 vCPUs (Intel Xeon).", "r²SCAN+U single point (12 atoms, 96 k-points, spin-polarised): 76 s on 16 vCPUs (Intel Xeon).", "Together these used 39 vCPU-minutes."]}}